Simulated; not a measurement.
{"formula": "Si2ON2", "space_group": "Cmc2_1", "property": "the elastic constants, and the bulk, shear and Young's moduli", "method": {"name": "small strains, starting from the crystal as relaxed in PBE+D3", "program": "our DFT code", "run_in": "PBE+D3", "as_run": ["Our DFT code strained the relaxed crystal, in PBE+D3."], "in_general": "The cell is strained slightly along each independent direction, its atoms are relaxed, and the elastic constants are read from the stresses, in the ground state's own method and magnetic order. The moduli are Hill's means for a dense polycrystal at 0 K. They say how a perfect crystal gives at first, and nothing of when it yields or breaks. Our DFT code, VASP or ABINIT gives the forces and stresses, and our own scripts fit the constants to them. Outside our DFT code they also relax the atoms, and they correct VASP's stress for its cutoff."}, "notes": ["Our DFT code strained the relaxed crystal, in PBE+D3."], "values": {"bulk_modulus_in_GPa": 112, "shear_modulus_in_GPa": 93, "Young's_modulus_in_GPa": 218}, "structure": {"cell": {"a": 8.909, "b": 5.494, "c": 4.861}, "sites": [["Si", "8b", 0.1757, 0.1529, 0], ["O", "4a", 0, 0.2222, 0.0574], ["N", "8b", 0.2149, 0.125, 0.6535]], "relaxed_in": "PBE+D3", "starting_structure": "a measured one from the Crystallography Open Database"}, "notes_on_the_results": {"notes": ["Elastic constants in GPa (atoms relaxed under strains of about 1%, x along a and y in the plane of a and b): C₁₁ = 279, C₁₂ = 55.9, C₁₃ = 37.3, C₂₂ = 209, C₂₃ = 19.5, C₃₃ = 306, C₄₄ = 133, C₅₅ = 58.5, C₆₆ = 72.3.", "A polycrystal, by Hill's mean: bulk modulus 112 GPa, shear modulus 93.0 GPa, Young's modulus 218 GPa, Poisson's ratio 0.17."]}, "run_times": {"this_calculation": ["Our DFT code, PBE+D3 relaxation in a fixed cell for the elastic constants, 7 runs (10 atoms, 160 k-points): from 7 s (1 step) to 20 s (5 steps) on 4 vCPUs (AMD EPYC), summing to 1.8 min."]}}